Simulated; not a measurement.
{"step": "Ti(CH3CH(CH3)O)2(NH3)* → Ti(CH3CH(CH3)O)(NH3)* + CH3CH(CH3)O*", "face": "TiN(100)", "about": "Part of a network of reactions for the thermal atomic layer deposition of TiN on itself. The slab was cut from the crystal at rev-vdW-DF2's lattice (a = 4.230 Å), and is 6.4 Å thick, with its lowest 50% of atoms held and N and Ti outermost. In rev-vdW-DF2 it had the lowest surface energy of 6 endings with the film's own formula, of 6 low-index faces that aren't polar, each in its smallest cell. In rev-vdW-DF2's tests of this slab with Cl, CO and an adatom, a finer k-mesh than the energies' moved an energy of adsorption by up to 0.03 eV (1.4%), a wider cell (where the site was the same) by 0.010 eV (0.5%), and more held layers by 0.12 eV (6.2%), where the percentages are of those energies' mean size. Its low work function can bring the program's warning of density in the vacuum, but 7.5 Å more vacuum moved the energies of NH₃, NH₂ and Br by under 0.001 eV (0.1% of their binding). Vibrations are taken on a rigid slab, so by the reduced mass the stretch of a bond to one of its N, other than H's, can be a quarter or more too low.", "method": "Plane-wave PAW DFT in our DFT code. rev-vdW-DF2 made the structures and vibrations, from starts that learned potentials proposed, and r²SCAN+rVV10, optB88-vdW and RPBE are single points on those structures. optB88-vdW is close kin to rev-vdW-DF2, so their agreement shows little, and RPBE has no dispersion, so it binds large fragments too weakly. A star marks what is adsorbed. Each fragment is alone in its cell on a clean face, where a film that grows is crowded and rough. Energies are electronic, with no zero-point energy unless they say so. The slab is Ti60N60, with its lowest 60 atoms held, in a cell of 1.34 nm² by 25 Å, with a dipole correction. Its k-mesh is 2×2 shifted for structures and 2×2 shifted for energies, which are extrapolated from a Gaussian smearing of 0.2 eV. Each energy had a search for lower electronic states. rev-vdW-DF2's also tested for a magnet, and the other methods have spin only where it found one. Wavenumbers are with the slab held still, so by the reduced mass the stretch of a bond to one of its atoms is too low, by up to about half where that atom is much the lighter. Reactants and products are each at their lowest found, and apart, from runs that aren't among those timed here. Atoms count as bonded within 1.22 times the sum of their covalent radii plus 0.1 Å, and hollows of different stacking aren't told apart.", "search": "The learned potential PET-MAD began 18 scans and 40 guesses with the bonds half made, and refined the lowest, which it also tried at 24 other places. Another learned potential climbed from 32 copies of the lowest tops. DFT tried 3 of the lowest paths, and a lower one may exist. Moves between sites and conformers are taken to be faster than the step. One calculator jumped between all these structures, which is the likely cause of any warning on its trajectory's energy.", "known_errors": ["Against 15 barriers of small molecules on Ru, Rh, Ir and NiAl, derived from measurements (three are those of functionals that match molecular beams, one of them RPBE), the mean absolute error was 0.41 eV (46% of the mean size) in rev-vdW-DF2, 0.50 (55%) in r²SCAN+rVV10, 0.35 (39%) in optB88-vdW and 0.16 (18%) in RPBE. On average rev-vdW-DF2 put the 7 from the gas 0.56 eV (77%) too low, the 5 splittings on the surface 0.29 eV (31%) too low and the 3 recombinations 0.28 eV (22%) too high. In rev-vdW-DF2, 29 differences between them of over 0.2 eV (0.87 on average) were 58% off, and 86% had the right sign. So rev-vdW-DF2 missed our pass mark (0.2 eV and 25%, with differences under 50% off and 85% right in sign). RPBE met it. Trends between faces are barely tested. No measured case had a halogen, a precursor or a large ligand, or was on Mo or a silicide.", "In all 26 whole reactions that were checked against tabulated enthalpies (of metal halides, carbonyls and RuO₄), all four methods put the way from the gaseous precursor to the film too far uphill, by a mean 1.6 to 1.9 eV a molecule (47% to 57% of the mean size). Their spread doesn't show this error, and how it's shared among the steps is unknown.", "A random 162 steps were searched again on PET-MAD alone, about three times as hard and from another seed. In rev-vdW-DF2 its top was over 0.1 eV lower (about 14% of a typical barrier) in 24, and that much higher in 11. Only 10 of the lower ones were converged saddles that lead to the products, and those were at most 0.5 eV lower.", "As a test of the program alone, VASP made r²SCAN+rVV10 single points on the same structures for 1099 steps of smaller fragments without spin. Its barriers differed from our DFT code's by a mean 0.004 eV (0.6% of their mean size), and by at most 0.03."], "outcome": "The top is a saddle that was converged on DFT's forces, with a negative curvature along its mode. DFT relaxations from its two sides gave the structures before and after it. Those could stop at 0.05 eV/Å, so either may be a shelf and no true minimum.", "top_above_the_reactants_eV": {"rev-vdW-DF2": 1.47, "r²SCAN+rVV10": 1.5, "optB88-vdW": 1.46, "RPBE": 1.3, "range": "0.20 eV, 14% of their mean size (0.04 eV without RPBE)"}, "reaction_energy_eV": {"rev-vdW-DF2": 1.45, "r²SCAN+rVV10": 1.49, "optB88-vdW": 1.47, "RPBE": 1.27, "range": "0.22 eV, 15% of their mean size (0.04 eV without RPBE)", "signs": "agree"}, "rates": {"about": "By transition-state theory, at kT/h over the highest in free energy of the top and the two sides, with no tunnelling, diffusion or count of equivalent paths. Where two fragments meet, a constant is per site, and is to be multiplied by both coverages. The adsorbate's atoms vibrate harmonically on a rigid slab, with imaginary modes and those under 50 cm⁻¹ raised to that, which understates the entropy of what is loosely bound.", "°C": [200, 300, 400], "forward": {"rev-vdW-DF2_zero_point_change_to_the_top_eV": -0.02, "rev-vdW-DF2_prefactor_over_the_top_at_300_°C_per_s": "1.4e+12", "log10_rate_constant_per_s": {"rev-vdW-DF2": [-3.3, -0.6, 1.3], "r²SCAN+rVV10": [-3.5, -0.8, 1.1], "optB88-vdW": [-3.1, -0.4, 1.4], "RPBE": [-1.4, 0.9, 2.6], "range": [2.1, 1.7, 1.5], "range_without_RPBE": [0.4, 0.4, 0.3]}}, "backward": {"rev-vdW-DF2_zero_point_change_to_the_top_eV": 0.01, "rev-vdW-DF2_prefactor_over_the_top_at_300_°C_per_s": "3.7e+11", "log10_rate_constant_per_s": {"rev-vdW-DF2": [11.2, 11.3, 11.3], "r²SCAN+rVV10": [11.4, 11.4, 11.4], "optB88-vdW": [11.6, 11.6, 11.5], "RPBE": [11.1, 11.2, 11.2], "range": [0.5, 0.4, 0.3], "range_without_RPBE": [0.4, 0.3, 0.2]}}}, "in_rev-vdW-DF2": {"apart": {"Ti(CH3CH(CH3)O)2(NH3)*": "Ti to 1 N and 4 Ti; O to 1 Ti (×2)", "Ti(CH3CH(CH3)O)(NH3)*": "Ti to 1 N and 4 Ti; O to 1 Ti", "CH3CH(CH3)O*": "O to 1 Ti"}, "along_the_path": {"before": {"eV_against_the_top_on_the_structures_mesh": -1.47, "parting_Ti1–O12_Å": 1.94, "bonded": "Ti to 1 N and 4 Ti; O to 1 Ti (×2)"}, "top": {"eV_against_the_top_on_the_structures_mesh": 0.0, "parting_Ti1–O12_Å": 3.17, "bonded": "Ti to 2 N and 2 Ti; O to 1 Ti"}, "after": {"eV_against_the_top_on_the_structures_mesh": -0.02, "parting_Ti1–O12_Å": 3.65, "bonded": "Ti to 2 N and 2 Ti; O to 1 Ti"}}, "at_the_top": {"bonds_to_the_slab_Å": {"Ti1–N(s)": [2.1, 2.52], "Ti1–Ti(s)": [2.58, 2.65], "O12–Ti(s)": [1.96]}, "own_bonds_Å": {"C2–C6": 1.53, "C6–C8": 1.53, "C6–O12": 1.41, "C13–C17": 1.53, "C17–C19": 1.52, "Ti1–O23": 1.84, "C17–O23": 1.4, "Ti1–N24": 2.2}, "bader_charge_e": 0.04, "bader_charges_e": {"Ti1": 1.33, "C2": 0.01, "C6": 0.58, "C8": 0.02, "O12": -1.15, "C13": 0.02, "C17": 0.58, "C19": 0.03, "O23": -1.16, "N24": -1.15}, "work_function_eV": {"clean": 3.18, "with_it": 2.87}, "d_band_centre_of_the_bonded_atoms_when_clean_eV": 0.79, "moment_of_the_cell_μB": 0.2, "largest_move_of_a_slab_atom_Å": 0.26, "wavenumbers_cm-1": "17i 43 55 63 66 69 75 94 115 117 154 173 187 208 212 227 236 256 271 295 309 312 375 395 429 437 447 501 549 579 641 819 835 880 884 903 908 953 992 1102 1105 1110 1116 1120 1143 1146 1262 1276 1277 1289 1330 1335 1348 1353 1409 1421 1426 1430 1433 1435 1447 1451 1567 1617 2683 2720 2909 2917 2923 2937 2974 2983 2990 2995 3000 3002 3009 3014 3031 3377 3450", "structure_Å": "Ti1 0.00 0.00 1.86; C2 3.27 -0.86 3.85; H3 2.52 -1.14 4.60; H4 2.93 0.05 3.33; H5 4.21 -0.63 4.37; C6 3.47 -1.98 2.83; H7 4.31 -1.66 2.16; C8 3.88 -3.30 3.49; H9 4.03 -4.07 2.71; H10 4.82 -3.19 4.05; H11 3.10 -3.64 4.18; O12 2.30 -2.16 2.07; C13 0.20 3.62 3.37; H14 -0.15 4.66 3.41; H15 0.91 3.52 2.53; H16 0.76 3.40 4.29; C17 -0.96 2.65 3.21; H18 -1.53 2.95 2.30; C19 -1.92 2.69 4.39; H20 -1.40 2.41 5.32; H21 -2.75 1.98 4.23; H22 -2.35 3.70 4.51; O23 -0.48 1.34 3.02; N24 -0.14 -1.73 3.20; H25 0.75 -2.24 2.99; H26 -0.96 -2.33 3.04; H27 -0.15 -1.47 4.19; Ti(s) -1.63 -0.04 -0.13; Ti(s) 1.56 0.76 -0.14; N(s) 0.31 -1.07 0.08; N(s) -0.37 1.73 0.07; Ti(s) 2.18 -2.23 0.11"}}, "notes": ["Whatever has over nine atoms other than H is in a wider cell than the rest. Each energy is taken against its own cell's clean slab."], "run_times": ["a search for a fragment's poses with the learned potential PET-MAD (147 atoms): 950 s on 16 vCPUs (AMD EPYC).", "a search for a step's saddles with the learned potential PET-MAD (147 atoms): 4,299 s on 16 vCPUs (Intel Xeon).", "rev-vdW-DF2 search for a saddle and its ends in our DFT code, with the learned potential PET-MAD choosing the steps, 2 runs (147 atoms): 2,103 to 6,018 s each on 16 vCPUs (AMD EPYC, Intel Xeon).", "rev-vdW-DF2 relaxation of a slab in our DFT code (120 atoms): 53 s on 16 vCPUs (AMD EPYC).", "rev-vdW-DF2 single point on a slab in our DFT code, with a search for lower electronic states, 3 runs (120 to 147 atoms): 85 to 1,409 s each on 16 vCPUs (AMD EPYC, Intel Xeon).", "r²SCAN+rVV10 single point on a slab in our DFT code, with a search for lower electronic states, 2 runs (120 to 147 atoms): 297 to 2,054 s each on 16 vCPUs (Intel Xeon).", "optB88-vdW single point on a slab in our DFT code, with a search for lower electronic states, 2 runs (120 to 147 atoms): 63 to 620 s each on 16 vCPUs (AMD EPYC).", "RPBE single point on a slab in our DFT code, with a search for lower electronic states, 2 runs (120 to 147 atoms): 45 to 407 s each on 16 vCPUs (AMD EPYC, Intel Xeon).", "searches for saddles and their ends with a learned potential, and not DFT (147 atoms): 29 s on one shared H100.", "rev-vdW-DF2 force constants of an adsorbate by finite differences in our DFT code, 5 runs (147 atoms): 1,296 to 7,134 s each on 16 vCPUs (AMD EPYC, Intel Xeon)."]}